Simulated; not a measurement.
{"formula": "BiInO3", "space_group": "R3c", "property": "piezoelectric response", "method": {"name": "r²SCAN, from the Berry phases and stresses of strained cells, the Born charges and the vibrations at Γ, at 0 K", "program": "dft", "known_error": "In our tests of r²SCAN on three crystals like wurtzite, d₃₃ was 2 to 20% from the measured one, and a soft crystal's coefficients, or those whose electrons' and atoms' parts largely cancel, can be much further off."}, "notes": ["The coefficients are the independent ones of one domain, in Voigt's notation, with x along a and y in the plane of a and b. e is for a held strain, and d for a free crystal. Both change sign in the inverted crystal.", "The values leave out spin–orbit coupling.", "The remaining notes are on the crystal's structure and ground state.", "With spin–orbit coupling a gap in r²SCAN is usually too narrow, so it needn't be nearer the real one than the gap without."], "structure": {"cell": {"a": 5.862, "c": 14.612}, "sites": [["Bi", "6a", 0, 0, 0], ["In", "6a", 0, 0, 0.2165], ["O", "18b", 0.0931, 0.3679, 0.2753]], "relaxed_in": "r²SCAN", "starting_structure": "a calculated one from the Alexandria database"}, "values": {"largest_longitudinal_e_C_per_m2": 4.17, "largest_longitudinal_d_pC_per_N": 103, "largest_shear_d_pC_per_N": 195, "size_of_hydrostatic_d_pC_per_N": 28.0, "largest_longitudinal_g_mV_m_per_N": 142, "largest_thickness_coupling_k2_percent": 36.6, "largest_shear_thickness_coupling_k2_percent": 58.1, "largest_clamped_film_e31f_C_per_m2": 5.27, "largest_harvesting_figure_GPa": 53.4, "e_C_per_m2": {"e15": 2.18, "e22": 1.91, "e31": 2.75, "e33": 2.01}, "d_pC_per_N": {"d15": 139, "d22": 68.4, "d31": 8.1, "d33": 11.8}, "elastic_constants_GPa": {"C11": 171, "C12": 109, "C13": 40.9, "C33": 114, "C44": 32.6, "C14": 17.1}}, "ground_state": {"method": "r²SCAN", "program": "dft", "energy_above_hull_meV_per_atom": 31, "magnetic_order": "none"}, "notes_on_the_results": {"notes": ["The longitudinal e is largest in size along (x, y, z) = (0.00, 0.84, 0.54), at +4.17 C/m². Of that, −0.08 comes from the electrons with the atoms held, and +4.25 from the atoms' shifts.", "A plate's most nearly longitudinal thickness vibration has a coupling k² of up to 36.6%, with the plate's normal along (x, y, z) = (0.00, 0.72, 0.70). Along it, the static permittivity with the cell held is 29.3, and the stiffness against stretching is 107 GPa. A shear thickness vibration's k² is up to 58.1%, with the normal along a. Its motion is along (x, y, z) = (0.00, 0.87, −0.49), with an e of 2.73 C/m² in size and a stiffness at zero field of 16.9 GPa. The static permittivity along that normal is 36.0.", "In a film that its substrate holds in the plane, the transverse coefficient e₃₁,f, which is the charge on its faces for a stretch in the plane, is up to 5.27 C/m² in size, with the film's normal along (x, y, z) = (0.00, −1.00, 0.03). With that normal, e₃₁,f is +5.27 C/m² for a stretch along (x, y, z) = (1.00, 0.00, 0.00), against +0.54 for one across that. Of the +5.27, +0.11 comes from the electrons with the atoms held, and +5.16 from the atoms' shifts, to which the vibration at 239 cm⁻¹ (70% O and 30% In, by kinetic energy) gives +3.09. The harvesting figure e₃₁,f²/ε is up to 53.4 GPa, with the normal along (x, y, z) = (0.00, −1.00, 0.05), where the film's relative permittivity is 58.8.", "In size, the largest longitudinal d is 103 pC/N, along (x, y, z) = (0.00, 0.91, 0.41). The largest voltage coefficient g of a plate with electrodes on its faces, which is d over the free crystal's permittivity, both along its normal, is 142 mV m/N, along (x, y, z) = (0.00, 0.79, 0.62). The largest shear coefficient of any cut is 195 pC/N in size, with the field along a, and the shear in a plane that contains the field. The hydrostatic coefficient, which is the polarisation that an equal pressure on all sides gives, is 28.0 pC/N in size. For a field along the polar axis, in whichever sense gives the larger result, the least of the three principal strain coefficients is 8.1 pC/N, so the crystal swells in every direction.", "The remaining notes are on the crystal's structure and ground state.", "Without spin–orbit coupling, a wide gap in r²SCAN of an oxide of Bi is typically within about 10% of the measured edge of absorption."]}, "run_times": {"this_property": ["r²SCAN DFPT Γ-point phonons, permittivity and Born charges with their ground state (10 atoms, 4×4×4 k-mesh, further k-points of its own for the field's response): 20 s on 16 vCPUs (AMD EPYC).", "r²SCAN single point with Berry-phase polarisation, 5 runs (10 atoms, 5×5×5 k-mesh): 10 to 14 s each on 4 vCPUs (AMD EPYC), summing to 63 s.", "Together these used 9.5 vCPU-minutes."]}}